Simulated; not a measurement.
{"formula": "ZnMnSi2O6", "space_group": "C2/c", "property": "surface energy and band edges", "of": {"face": "(1 1 0)", "termination": "O, with Mn at 0.43 Å beneath it as cut"}, "method": {"name": "r²SCAN+U (U = 1.7 eV on Mn) on a slab, with HSE06 for the band edges that are marked so", "program": "dft", "known_error": "Magnets with a gap are untested, and on ten faces of other crystals ionisation energies were on average 0.8 eV too low in r²SCAN and 0.4 eV off in HSE06, and up to 1.7 and 1.1 too low. No slab in those tests had a U."}, "notes": ["The slab was started in the crystal's magnetic order, and no other was tried at the face.", "The band edges are the crystal's own, and leave out the face's states in the gap.", "The moments are sizes, for each element's outermost atoms, however deep those lie. Each is within a sphere whose radius is about 0.4 of its atom's shortest bond, so a change in that bond at the face changes the value by that alone.", "The cut breaks 11.4 Mn–O (2.12 to 2.34 Å) and 5.7 Zn–O (2.04 Å) bonds per nm², for the two new faces together.", "With a U, the d or f electrons at a face may have several states, and no other was sought.", "The slab is bare and stoichiometric. A learned potential (PET-OMat) chose its cut and starting positions, from which r²SCAN+U relaxed it, with its middle held. A reconstruction may have been missed.", "The remaining notes are on the crystal's structure and ground state.", "In our tests on oxides of divalent Mn or Ni, the gap in r²SCAN with a U was mostly too narrow, by up to 1.8 eV.", "r²SCAN+U can choose the wrong magnetic order, or give one to a crystal that really has none."], "structure": {"cell": {"a": 9.823, "b": 9.398, "c": 5.355, "beta": 110.96}, "sites": [["Zn", "4e", 0, 0.236, 0.25], ["Mn", "4e", 0, 0.8941, 0.25], ["Si", "8f", 0.1958, 0.4172, 0.7186], ["O", "8f", 0.1177, 0.266, 0.6167], ["O", "8f", 0.1265, 0.0867, 0.1627], ["O", "8f", 0.1451, 0.4756, 0.9599]], "relaxed_in": "r²SCAN+U (U = 1.7 eV on Mn)", "starting_structure": "a calculated one from the Materials Project", "slab": {"atoms": 120, "thickness_A": 19.7, "surface_cell": {"a": 5.35, "b": 13.26, "gamma": 82.0}}}, "values": {"surface_energy_J_per_m2": 0.91, "ionisation_energy_eV": 6.42, "electron_affinity_eV": 3.48, "ionisation_energy_hse06_eV": 7.09, "electron_affinity_hse06_eV": 3.09, "gap_at_face_eV": 2.8, "filled_surface_states_above_valence_top_eV": 0.13, "tensile_surface_stress_averaged_over_directions_N_per_m": 2.1, "outer_atoms_move_out_from_slab_middle_A": {"O": 0.04}, "moment_within_spheres_of_topmost_atoms_μB": {"Mn": 4.02}, "their_moment_within_spheres_in_the_crystal_μB": {"Mn": 4.23}}, "ground_state": {"method": "r²SCAN+U", "program": "dft", "energy_above_hull_meV_per_atom": 11, "magnetic_order": "antiferromagnetic"}, "run_times": {"this_property": ["The learned potential PET-OMat, first guess at the structure, which DFT may not use (40 atoms): 15 s on 4 vCPUs (AMD EPYC).", "The learned potential PET-OMat, screening and relaxations of candidate slabs, 4 runs: from 2.7 min (at most 96 atoms, 1 face) to 21 min (at most 200 atoms, 11 faces) on 16 vCPUs, summing to 33 min.", "r²SCAN+U relaxation in a fixed cell (80 atoms, 6 k-points, spin-polarised, cell with vacuum, 5 steps): 6 s on one H100 GPU.", "r²SCAN+U relaxation in a fixed cell (80 atoms, 6 k-points, spin-polarised, cell with vacuum, 6 steps): 47 s on 16 vCPUs (AMD EPYC).", "r²SCAN+U single point, 2 runs (spin-polarised): 3 s (40 atoms, 32 k-points) and 5 s (80 atoms, 12 k-points, cell with vacuum) on one H100 GPU.", "r²SCAN+U single point, 2 runs (40 atoms, 36 k-points, spin-polarised): 23 to 36 s each on 4 vCPUs (AMD EPYC).", "r²SCAN+U single point (80 atoms, 8 k-points, spin-polarised, cell with vacuum): 54 s on 16 vCPUs (AMD EPYC).", "r²SCAN+U relaxation in a fixed cell, 4 runs (6 k-points, spin-polarised, cell with vacuum): from 1.9 min (120 atoms, 5 steps) to 3.2 min (120 atoms, 7 steps) on 16 vCPUs (Intel Xeon), summing to 9.2 min.", "r²SCAN+U single point, 7 runs (spin-polarised, cell with vacuum): from 27 s (80 atoms, 3 k-points) to 4.1 min (120 atoms, 12 k-points) on 16 vCPUs (Intel Xeon), summing to 13 min.", "r²SCAN+U single point with band energies, 4 runs (spin-polarised): from 17 s (40 atoms, 20 k-points, bands at 1 k-point) to 8.7 min (120 atoms, 12 k-points, bands at 18 k-points, cell with vacuum) on 16 vCPUs (Intel Xeon), summing to 19 min.", "HSE06 single point with band energies (40 atoms, 20 k-points, bands at 1 k-point, spin-polarised): 47 s on 16 vCPUs (Intel Xeon).", "HSE06 single point, 3 runs (80 atoms, spin-polarised, cell with vacuum): from 3.5 min (3 k-points) to 12 min (6 k-points) on 16 vCPUs (Intel Xeon), summing to 21 min.", "Together these used 26 vCPU-hours and 14 s of an H100.", "These runs were for 3 cuts of its faces together."]}}